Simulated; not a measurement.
{"film": "organosilicate glass (SiCOH) with one methyl group to each Si", "guest": "Nb", "method": "Plane-wave PAW DFT in our DFT code, at Γ, in fixed periodic cells with one added atom of the guest. Many starts were proposed by a learned potential, and r²SCAN found every structure here, with a cutoff of 330 eV, coarse grids and a held total spin. Energies are single points at those structures, with a free spin and the program's search for lower electronic states, in r²SCAN, r²SCAN+rVV10 and PBEsol at 570 eV, and in HSE06 and DD-PBE0 at 510 eV. (The cutoffs are smooth, and the program's warnings quote their upper ends, 10% higher.) Another method may prefer another site, spin or path than r²SCAN's. DD-PBE0 is PBE0 with 1/ε∞ of exact exchange, here 0.47. A full shell with a wide gap was tested for a magnetic state only in r²SCAN. There is no spin–orbit coupling, and no thermal or zero-point term. A cell's highest filled and lowest empty Kohn–Sham levels are given where they lie at the guest, shifted for its images, which can put them outside the gap.", "cells": "The film is modelled by 5 periodic cells, with no surface, which were chosen from 12 for a low energy and a wide gap. Each was built from chosen groups, with no dangling bond, by Wooten, Winer and Weaire's bond switching on our own rough springs, at a chosen 1.3 g/cm³, so its chemistry is assumed, and a deposited film has more defects. The learned potential PET-MAD-S 1.6 then relaxed each, with or without a brief anneal, and kept whichever of 70 or more local disturbances lowered it, and r²SCAN+rVV10 relaxed it to zero stress. This record uses 3 of them.", "check_against_measurements": "We found no measured energy of solution or charge level to check these against. Ten ions' bonds in silica, two silicate glasses and As₂Se₃ were a mean of 3.7% from those in X-ray absorption, and mostly too long, which missed our mark of 3%. The measured ions have compensating charges nearby, which these lack, and six are in a glass of another composition.", "known_errors": "Cells scatter by a median 0.14 eV, and in 10 trials another seed's first search moved the stablest energy by a mean of 0.15 eV (each about 6% of a typical one), and at worst by 0.65 eV. In cells four times as large, 9 energies at charge +1 moved by a mean of 0.02 eV (about 1%), 16 at +2 by 0.10 eV (2%), and 10 at higher charges by 0.25 eV (5%), and at worst by 0.53 eV. About a tenth of charged sites have a potential that is centred away from the guest, and can be further off. VASP's r²SCAN, at the same structures, differed from 21 energies of solution by a mean of 0.04 eV (1.5%). A search twice as hard found a site over 0.1 eV lower for 16 of 81 charges, and ended that much higher for 3. Real films have rarer and deeper sites, and other defects, than a few small cells do, and their density may differ.", "film_alone": {"atoms_in_a_cell": {"Si": 22, "C": 22, "O": 33, "H": 66}, "density_g_per_cm3": 1.5, "r²SCAN_permittivity_at_Γ_as_a_median_of_three_cells": {"static": 3.07, "optical": 2.14}, "gap_at_Γ_eV": {"r²SCAN": 6.06, "r²SCAN+rVV10": 5.91, "PBEsol": 5.47, "HSE06": 6.88, "DD-PBE0": 9.55}}, "definitions": "An energy of solution is that of moving one atom from its own crystal (bcc Nb, relaxed in each semilocal method on a dense mesh), or from the vacuum, to the lowest site found in a cell. Any electrons go to or from the middle of that method's gap. A real contact sets another Fermi level, and each eV higher adds the charge × 1 eV, so a negative energy needn't mean that the metal dissolves. A charge is the whole cell's, and needn't be the guest's oxidation state. Its images are corrected by Kumagai and Oba's scheme. Charges from 0 to +2 were tried. A learned potential relaxed over 100 starts in a cell, in its voids and its bonds, and at each charge r²SCAN relaxed the lowest few and some others. The guest replaces no atom, so a slow reaction with the film could end lower. A charge has values only if r²SCAN leaves no loose electron, hole or spin in the film in at least half of the cells, though the film's own bonds may take up or give a pair of electrons. A level under 0 or over the gap lies in a band. Two of the film's atoms count as bonded up to 0.33 Å over their covalent radii's sum, unless both are Si, Ge, B or P and they share two or more N, O or C neighbours. A bond is listed as broken or made only if their distance also changes by over 0.5 Å, and a metal's contacts with metals, Si or Ge aren't listed.", "stablest_charge_at_mid-gap": {"r²SCAN": "+1", "r²SCAN+rVV10": "+1", "PBEsol": "+1", "HSE06": "+1", "DD-PBE0": "+1"}, "its_mean_energy_of_solution_eV": {"from_its_crystal": {"r²SCAN": 3.64, "r²SCAN+rVV10": 3.56, "PBEsol": 4.26}, "from_the_free_atom": {"r²SCAN": -2.78, "r²SCAN+rVV10": -3.2, "PBEsol": -3.44, "HSE06": -2.73, "DD-PBE0": -2.92}}, "references'_moments_μB": {"the_free_atom": 5.0}, "mean_charge_levels_over_the_valence_edge_eV": {"r²SCAN": {"+2/+1": 1.77, "+1/0": 3.37}, "r²SCAN+rVV10": {"+2/+1": 1.8, "+1/0": 3.38}, "PBEsol": {"+2/+1": 1.52, "+1/0": 2.84}, "HSE06": {"+2/+1": 2.51, "+1/0": 4.1}, "DD-PBE0": {"+2/+1": 4.26, "+1/0": 6.03}}, "methods_agree_on": {"the_stablest_charge": true, "the_sign_from_its_crystal": true, "the_sign_from_the_free_atom": true}, "by_charge": {"0": {"mean_from_its_crystal_eV": {"r²SCAN": 3.99, "r²SCAN+rVV10": 3.99, "PBEsol": 4.37}, "mean_from_the_free_atom_eV": {"r²SCAN": -2.43, "r²SCAN+rVV10": -2.77, "PBEsol": -3.33, "HSE06": -2.06, "DD-PBE0": -1.66}, "r²SCAN_lowest_sites": {"cell 1": {"from_its_crystal_eV": 3.91, "film's_bonds_changed": {"broken": {"C–H": 2}}, "neighbours_Å": "H 1.75, H 1.77, C 2.11, C 2.21, O 2.34", "guest's_Bader_charge_e": 1.83, "cell's_moment_μB": 1.0, "guest's_Hirshfeld_moment_μB": 0.86, "highest_filled_level": {"over_the_film's_valence_edge_eV": 3.07, "share_on_the_guest": 0.65}, "lowest_empty_level": {"over_the_film's_valence_edge_eV": 4.88, "share_on_the_guest": 0.59}, "atoms_within_3.6_Å_of_the_guest_xyz": "H 0.68 -1.54 -0.48; H 0.57 0.52 -1.59; C -2.07 0.25 -0.31; C 1.24 1.68 0.72; O 1.08 -0.63 1.97; H -1.89 0.45 -1.38; H 2.13 1.71 0.09; H -2.47 1.17 0.13; H 0.69 2.62 0.62; Si 1.41 1.00 2.39; O -1.24 -1.59 2.28; H 2.87 -1.38 0.09; Si 0.32 -1.95 2.60; H -0.28 -2.15 -2.50; Si -3.26 -1.13 -0.09; H -0.93 1.30 3.08"}, "cell 2": {"from_its_crystal_eV": 4.05, "film's_bonds_changed": {"broken": {"Si–O": 1, "C–H": 2}, "made": {"Si–H": 1}}, "neighbours_Å": "H 1.75, O 1.89, C 2.18, C 2.19, H 2.38", "guest's_Bader_charge_e": 2.01, "cell's_moment_μB": 1.0, "guest's_Hirshfeld_moment_μB": 0.83, "highest_filled_level": {"over_the_film's_valence_edge_eV": 3.29, "share_on_the_guest": 0.64}, "lowest_empty_level": {"over_the_film's_valence_edge_eV": 4.25, "share_on_the_guest": 0.62}, "atoms_within_3.6_Å_of_the_guest_xyz": "H -0.14 -1.58 -0.73; O 0.54 1.00 -1.51; C -1.93 0.57 0.84; C 1.79 0.32 1.22; H -0.31 -0.87 2.19; H -2.24 1.38 0.16; H -1.67 1.06 1.79; H 1.45 0.74 2.18; H 2.25 -0.65 1.47; H 0.74 -2.19 1.53; H 2.21 -1.64 -0.88; C -0.14 -1.95 2.13; H -1.01 -2.43 1.69; H 1.85 -1.12 -2.51; Si 0.29 2.36 -2.37; H -1.55 -2.97 -0.52; Si 3.13 1.43 0.65; C 2.65 -1.42 -1.85"}, "cell 3": {"from_its_crystal_eV": 4.0, "film's_bonds_changed": {"broken": {"Si–O": 1, "C–H": 1}}, "neighbours_Å": "H 1.75, O 1.92, O 2.21, C 2.22, Si 2.52, O 2.53", "guest's_Bader_charge_e": 1.83, "cell's_moment_μB": 1.0, "guest's_Hirshfeld_moment_μB": 0.82, "highest_filled_level": {"over_the_film's_valence_edge_eV": 3.08, "share_on_the_guest": 0.64}, "lowest_empty_level": {"over_the_film's_valence_edge_eV": 4.91, "share_on_the_guest": 0.58}, "atoms_within_3.6_Å_of_the_guest_xyz": "H -0.63 -1.54 -0.56; O 1.38 -0.06 1.33; O 1.12 1.30 -1.39; C -1.98 -0.16 0.98; Si 1.53 -0.31 -1.97; O -1.82 0.81 -1.56; H -1.91 0.51 1.85; H -2.32 -1.14 1.31; Si -2.95 0.60 -0.35; H -0.06 2.94 0.95; Si 2.48 -1.21 1.74; Si 0.79 2.93 -1.37; H 0.69 -3.38 -0.72; C 0.72 3.46 0.39"}}}, "+1": {"mean_from_its_crystal_eV": {"r²SCAN": 3.64, "r²SCAN+rVV10": 3.56, "PBEsol": 4.26}, "mean_from_the_free_atom_eV": {"r²SCAN": -2.78, "r²SCAN+rVV10": -3.2, "PBEsol": -3.44, "HSE06": -2.73, "DD-PBE0": -2.92}, "r²SCAN_lowest_sites": {"cell 1": {"from_its_crystal_eV": 3.34, "charge_correction_in_that_eV": 0.51, "film's_bonds_changed": {"broken": {"C–H": 1}}, "neighbours_Å": "H 1.77, C 2.21, O 2.29, O 2.30, O 2.34, O 2.48, O 2.64", "guest's_Bader_charge_e": 1.76, "cell's_moment_μB": 2.0, "guest's_Hirshfeld_moment_μB": 1.64, "highest_filled_level": {"over_the_film's_valence_edge_eV": 1.98, "share_on_the_guest": 0.71}, "lowest_empty_level": {"over_the_film's_valence_edge_eV": 3.87, "share_on_the_guest": 0.66}, "atoms_within_3.6_Å_of_the_guest_xyz": "H -1.32 0.65 0.99; C 0.39 -1.73 1.31; O -1.52 -0.96 -1.41; O 1.75 1.24 -0.85; O 1.19 0.71 1.89; O -1.23 1.54 -1.51; O 1.75 -1.13 -1.62; H -0.56 -1.90 1.82; H 0.75 -2.68 0.90; Si 1.56 -0.86 2.36; Si -2.32 0.39 -2.00; Si 2.82 0.10 -1.46; Si 1.78 2.90 -0.59; Si -1.52 -2.62 -1.73; Si -1.13 3.17 -1.19; H -1.16 3.14 1.24"}, "cell 2": {"from_its_crystal_eV": 3.93, "charge_correction_in_that_eV": 0.55, "film's_bonds_changed": {"broken": {"C–H": 1}}, "neighbours_Å": "H 1.77, C 2.16, O 2.21, O 2.33, O 2.38, H 2.52", "guest's_Bader_charge_e": 1.72, "cell's_moment_μB": 2.0, "guest's_Hirshfeld_moment_μB": 1.71, "highest_filled_level": {"over_the_film's_valence_edge_eV": 1.49, "share_on_the_guest": 0.71}, "lowest_empty_level": {"over_the_film's_valence_edge_eV": 3.0, "share_on_the_guest": 0.6}, "atoms_within_3.6_Å_of_the_guest_xyz": "H 1.61 -0.06 0.73; C 0.34 1.06 -1.85; O -1.27 -0.44 1.76; O -0.54 -2.26 0.25; O -0.56 2.30 0.29; H 1.42 0.85 -1.76; H -1.95 -0.57 -1.50; H -2.51 0.74 -0.37; H -0.01 0.76 -2.84; Si -0.08 2.73 -1.27; C -2.82 -0.04 -1.07; Si -1.67 -2.04 1.46; H 1.20 0.86 3.08; Si -1.24 0.52 3.17"}, "cell 3": {"from_its_crystal_eV": 3.66, "charge_correction_in_that_eV": 0.54, "film's_bonds_changed": {"broken": {"C–H": 1}}, "neighbours_Å": "H 1.76, C 2.17, O 2.19, O 2.29, O 2.35", "guest's_Bader_charge_e": 1.7, "cell's_moment_μB": 2.0, "guest's_Hirshfeld_moment_μB": 1.7, "highest_filled_level": {"over_the_film's_valence_edge_eV": 1.84, "share_on_the_guest": 0.71}, "lowest_empty_level": {"over_the_film's_valence_edge_eV": 3.61, "share_on_the_guest": 0.6}, "atoms_within_3.6_Å_of_the_guest_xyz": "H 0.03 -0.52 -1.68; C -1.20 -1.15 1.40; O 1.93 0.53 0.88; O -1.32 1.87 0.02; O 1.49 -1.80 0.21; H -0.57 -1.32 2.28; H -2.05 -0.55 1.71; Si 2.79 -0.91 0.69; O 0.63 2.66 1.53; H -2.30 -0.04 -2.21; Si -0.99 2.78 1.40; Si -1.74 -2.76 0.72; Si 2.01 1.90 1.88; Si -2.49 2.20 -1.17; Si 1.11 -3.39 -0.20; C -2.30 1.00 -2.54"}}}, "+2": {"mean_from_its_crystal_eV": {"r²SCAN": 4.9, "r²SCAN+rVV10": 4.72, "PBEsol": 5.48}, "mean_from_the_free_atom_eV": {"r²SCAN": -1.52, "r²SCAN+rVV10": -2.05, "PBEsol": -2.23, "HSE06": -1.79, "DD-PBE0": -2.41}, "r²SCAN_lowest_sites": {"cell 1": {"from_its_crystal_eV": 4.39, "charge_correction_in_that_eV": 2.16, "film's_bonds_changed": "none", "neighbours_Å": "O 2.26, O 2.29, O 2.31, O 2.32, O 2.35, O 2.42", "guest's_Bader_charge_e": 1.56, "cell's_moment_μB": 3.0, "guest's_Hirshfeld_moment_μB": 2.45, "highest_filled_level": {"over_the_film's_valence_edge_eV": 0.62, "share_on_the_guest": 0.77}, "lowest_empty_level": {"over_the_film's_valence_edge_eV": 3.1, "share_on_the_guest": 0.67}, "atoms_within_3.6_Å_of_the_guest_xyz": "O -1.58 -0.05 1.62; O 1.87 0.43 -1.24; O 0.74 0.79 2.05; O -0.91 -1.30 -1.69; O 1.81 -1.44 0.41; O -1.80 0.96 -1.29; Si 2.90 -0.32 -0.17; Si -2.39 -0.56 -1.59; Si -0.70 0.61 2.89; O 0.29 2.27 -2.16; O -0.05 -3.11 0.87; Si 1.31 -3.00 0.02; O -3.14 -1.02 -0.22; Si 1.86 1.88 -2.09; Si -2.89 -1.06 1.39; O 3.17 0.69 1.06; Si -1.34 2.26 -2.24; O 1.05 -2.98 -1.58; Si 2.36 1.05 2.44; Si -0.06 -2.41 -2.62"}, "cell 2": {"from_its_crystal_eV": 5.36, "charge_correction_in_that_eV": 2.07, "film's_bonds_changed": "none", "neighbours_Å": "H 2.09, O 2.27, O 2.29, O 2.30, O 2.33, O 2.33", "guest's_Bader_charge_e": 1.56, "cell's_moment_μB": 3.0, "guest's_Hirshfeld_moment_μB": 2.35, "highest_filled_level": {"over_the_film's_valence_edge_eV": 0.05, "share_on_the_guest": 0.71}, "lowest_empty_level": {"over_the_film's_valence_edge_eV": 2.55, "share_on_the_guest": 0.63}, "atoms_within_3.6_Å_of_the_guest_xyz": "H -1.81 0.46 0.95; O -1.63 -0.93 -1.28; O -0.70 1.30 -1.75; O 2.02 -0.37 -1.04; O 1.10 1.34 1.55; O 1.24 -1.78 0.85; C -1.68 1.55 1.18; Si -0.06 2.51 1.21; Si 2.67 -1.19 0.27; Si -1.46 0.07 -2.60; O 0.34 3.12 -0.25; Si 0.36 2.60 -1.79; O -0.72 -3.11 -0.26; H -2.39 2.07 0.52; Si -2.14 -2.41 -0.64; Si 0.37 -3.23 0.95; H -2.10 1.59 2.19; O 1.79 1.95 -2.20; O 3.24 -0.12 1.32; H -1.46 -0.34 3.22; Si 2.78 0.68 -2.11; H 0.52 -1.16 -3.36"}, "cell 3": {"from_its_crystal_eV": 4.94, "charge_correction_in_that_eV": 2.09, "film's_bonds_changed": "none", "neighbours_Å": "O 2.21, O 2.21, O 2.23, O 2.25, O 2.36", "guest's_Bader_charge_e": 1.52, "cell's_moment_μB": 3.0, "guest's_Hirshfeld_moment_μB": 2.52, "highest_filled_level": {"over_the_film's_valence_edge_eV": 0.31, "share_on_the_guest": 0.76}, "lowest_empty_level": {"over_the_film's_valence_edge_eV": 2.15, "share_on_the_guest": 0.68}, "atoms_within_3.6_Å_of_the_guest_xyz": "O -1.26 -0.30 -1.79; O 0.06 1.43 1.69; O 2.07 0.46 0.68; O 0.91 -1.39 -1.52; O -2.08 0.38 1.04; H -1.34 2.51 -0.58; Si -0.47 -1.62 -2.44; Si 1.70 1.48 1.97; Si -1.48 1.27 2.34; Si -2.47 0.85 -2.05; H -1.34 -2.34 2.05; H 0.33 -2.16 2.62; C -1.79 2.49 -1.57; Si 3.49 0.36 -0.25"}}}}, "doubts": ["The cells are too small for a higher charge, which may be stabler."], "run_times": ["the guest's starting places, by geometry alone, 3 runs: 14 s each on 4 vCPUs (AMD EPYC 9755).", "relaxations with a learned potential, and not DFT, 18 runs (144 atoms): 5 to 36 s each on one shared H100.", "relaxations at each charge, in r²SCAN at the searches' cutoff, in our DFT code, 3 runs (144 atoms): 175 to 219 s each on one H100.", "single points in r²SCAN, then r²SCAN+rVV10, then PBEsol, with the search for lower states, in our DFT code, 12 runs (143 to 144 atoms): 48 to 375 s each on 8 vCPUs (AMD EPYC, AMD EPYC 9755, Intel Xeon).", "single points in HSE06, then DD-PBE0, with the search for lower states, in our DFT code, 3 runs (143 atoms): 13 to 17 s each on one H200.", "relaxations at each charge, in r²SCAN at the searches' cutoff, in our DFT code, 2 runs (144 atoms): 928 to 1,452 s each on 4 vCPUs (AMD EPYC 9755).", "single points in HSE06, then DD-PBE0, with the search for lower states, in our DFT code, 9 runs (144 atoms): 27 to 63 s each on one H100.", "relaxations of the film with the guest taken out, in r²SCAN at the searches' cutoff, in our DFT code, 3 runs (143 atoms): 402 to 507 s each on 4 vCPUs (AMD EPYC 9755).", "single points in r²SCAN, with the search for lower states, in our DFT code, 2 runs (143 atoms): 48 to 51 s each on 8 vCPUs (AMD EPYC 9755).", "the free atom in r²SCAN, in our DFT code (1 atoms): 62 s on 8 vCPUs (AMD EPYC).", "the free atom in r²SCAN+rVV10, in our DFT code (1 atoms): 88 s on 8 vCPUs (AMD EPYC).", "the free atom in PBEsol, in our DFT code (1 atoms): 135 s on 8 vCPUs (AMD EPYC).", "the free atom in HSE06, in our DFT code (1 atoms): 79 s on 8 vCPUs (AMD EPYC).", "the free atom in DD-PBE0, in our DFT code (1 atoms): 145 s on 8 vCPUs (AMD EPYC 9755).", "the guest's own crystal, relaxed in r²SCAN, in our DFT code (1 atoms): 11 s on 8 vCPUs (AMD EPYC).", "the guest's own crystal, relaxed in r²SCAN+rVV10, in our DFT code (1 atoms): 13 s on 8 vCPUs (AMD EPYC).", "the guest's own crystal, relaxed in PBEsol, in our DFT code (1 atoms): 10 s on 8 vCPUs (AMD EPYC)."]}